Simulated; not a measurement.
{"material": "LaInO₃/LaScO₃ on LaScO₃(001)", "family": "junctions of perovskite oxides", "design": {"substrate": "LaScO3", "face": "001", "first": "LaInO3", "second": "LaScO3"}, "junction": "LaInO₃/LaScO₃ on LaScO₃(001)", "structure": "perovskite", "substrate": "LaScO₃", "face": "(001)", "method": {"program": "dft", "version": "0.2.0 for most permittivities and relaxations of superlattices", "settings": "PAW at 520 eV. Each layer is relaxed in r²SCAN as a strained bulk crystal. Its band edges are those of a dielectric-dependent hybrid, which is PBE0 with its share of exact exchange set once to the inverse of the layer's electronic permittivity in r²SCAN. r²SCAN adds the shifts from a finer k-mesh and from spin–orbit coupling. The potentials at the atoms of an r²SCAN superlattice line up the two layers, whose middles are held while the interfaces relax, and the barriers are the mean of its two interfaces'."}, "check_against_measurements": {"summary": "The barrier for holes was compared with five measured junctions (Schafranek et al., 2011; Treske et al., 2015; Baniecki et al., 2017; Kim et al., 2019; Hoffmann et al., 2026), which are too few for a verdict. Two of the five are photoemission values that their authors think 0.3 and 0.4 eV too small, and two more junctions were left out since laboratories disagree. Its mean error was 0.58 eV in a value, more than the measured values' mean size of 0.34 eV, and 0.43 eV in a change between two junctions, which beats predicting no change (0.73 eV) only through one of the five. Two barriers calculated as 1.1 eV were measured as 0.16 and 0.30 eV, and one calculated as −0.54 eV as 0.15 eV. HSE06, which hadn't been chosen beforehand, did better on the same five, with 0.37 eV in a value and 0.16 eV in a change. The barrier for electrons did worse than predicting no change, with a mean error of 1.2 eV on six junctions, whose values were derived from valence offsets and gaps, or from tunnelling fits that their authors call underestimates (Kim et al., 2017 and 2019; Cho et al., 2021). Alloys and the gaps are unchecked.", "properties": {"barrier for holes": {"bar": "missed, with too few cases, an error in a change of 0.43 eV, against a bar of 0.35 and 0.73 for predicting no change, and an error in a value of 0.58 eV, against a bar of 0.17", "least_change_taken_as_resolved": "0.75 eV"}}, "failed": {"barrier for electrons": "an error in a change of 0.83 eV, against a bar of 0.13 and 0.27 for predicting no change"}}, "warnings": "An alloy is one small ordered cell, the interfaces are undoped, and the atoms don't vibrate. Whether a layer could be grown, or would relax its strain, separate or take another structure, is untested. Each bulk layer keeps a centre of inversion, so a ferroelectric is calculated unpolarised. The superlattice's free planes can polarise. In five junctions with a titanate, barring their moves in the plane changed the r²SCAN line-up by up to 0.05 eV. Relaxed in the DFT code's r²SCAN, eleven alloys' lattice constants lay from 0.1% below to 0.8% above the interpolated ones, so an alloy's strains can be out by that much. Two B cations in equal amounts are in rock-salt order, whose gap may be far from a random alloy's. The layers share an AO plane at one interface and a BO₂ plane at the other, and the barriers are the mean of the two. Those planes leave no charge even where the cations' valences differ, so any electron gas is left out.", "definitions": "The barrier for electrons is the second layer's conduction edge less the first's, and that for holes is the first's valence edge less the second's. Of the four methods, the last is the result, and the only one that the check against measurements speaks of. The substrate only sets the lattice in the plane. Strain is positive under tension, against a lattice that in an alloy is interpolated linearly between calculated ones.", "barriers_from_the_first_layer_into_the_second_eV": {"r²SCAN": {"electrons": 0.665, "holes": 0.213}, "HSE06": {"electrons": 1.132, "holes": 0.251}, "dielectric-dependent hybrid": {"electrons": 1.09, "holes": 0.2}, "that hybrid with spin–orbit coupling": {"electrons": 1.093, "holes": 0.193}}, "calculated_alignment": "straddling (type I)", "layers": [{"material": "LaInO₃", "is_an_ordered_model_of_an_alloy": false, "strains_along_the_cell_vectors_in_the_plane_percent": [-1.82, -1.82], "principal_strains_in_the_plane_percent": [-1.82, -1.82], "strain_along_the_growth_percent": 2.03, "mean_bonds_A": {"In–O": 2.156}, "mean_B_O_B_angles_degrees": {"in the plane": 144.2, "across the plane": 145.0}, "electronic_permittivity_r2scan": 4.46, "share_of_exact_exchange": 0.224, "orbitals_of_the_edges_r2scan": {"valence": {"O 2p": 0.93, "In 4d": 0.059, "La 4f": 0.008}, "conduction": {"O 2s": 0.252, "O 2p": 0.154, "In 5s": 0.334, "La 5s": 0.022, "La 6s": 0.224, "La 4f": 0.01}}, "gap_eV": {"r²SCAN": 3.559, "HSE06": 4.392, "dielectric-dependent hybrid": 4.882, "that hybrid with spin–orbit coupling": 4.882}, "structure_before_relaxing_A": {"symbols": ["O", "O", "O", "O", "O", "O", "O", "O", "O", "O", "O", "O", "In", "In", "In", "In", "La", "La", "La", "La"], "cell": [[5.733, 0.0, 0.0], [0.0, 5.733, 0.0], [0.0, 0.0, 8.348265]], "positions": [[1.289925, 1.576575, -0.208722], [4.156425, 1.289925, 0.208722], [1.576575, 4.443075, -0.208722], [4.443075, 4.156425, 0.208722], [0.286629, 0.0, 2.087066], [2.579871, 2.8665, 2.087066], [1.289925, 1.576575, 4.382854], [4.156425, 1.289925, 3.965411], [1.576575, 4.443075, 4.382854], [4.443075, 4.156425, 3.965411], [-0.286629, 0.0, 6.261198], [3.153129, 2.8665, 6.261198], [0.0, 0.0, 0.0], [2.8665, 2.8665, 0.0], [0.0, 0.0, 4.174132], [2.8665, 2.8665, 4.174132], [2.8665, 0.0, 2.087066], [0.0, 2.8665, 2.087066], [2.8665, 0.0, 6.261198], [0.0, 2.8665, 6.261198]]}, "structure_after_relaxing_A": {"symbols": ["O", "O", "O", "O", "O", "O", "O", "O", "O", "O", "O", "O", "In", "In", "In", "In", "La", "La", "La", "La"], "cell": [[5.733, 0.0, 0.0], [0.0, 5.733, 0.0], [0.0, 0.0, 8.425013]], "positions": [[1.143131, 1.720046, 7.911903], [4.009631, 1.146454, 0.51311], [1.723369, 4.586546, 7.911903], [4.589869, 4.012954, 0.51311], [0.626229, 0.220762, 2.106253], [2.240271, 3.087262, 2.106253], [1.143131, 1.720046, 4.725616], [4.009631, 1.146454, 3.699396], [1.723369, 4.586546, 4.725616], [4.589869, 4.012954, 3.699396], [5.106771, -0.220762, 6.318759], [3.492729, 2.645738, 6.318759], [0.0, -0.0, -0.0], [2.8665, 2.8665, -0.0], [0.0, -0.0, 4.212506], [2.8665, 2.8665, 4.212506], [2.945936, -0.262925, 2.106253], [-0.079436, 2.603575, 2.106253], [2.787064, 0.262925, 6.318759], [0.079436, 3.129425, 6.318759]]}}, {"material": "LaScO₃", "is_an_ordered_model_of_an_alloy": false, "strains_along_the_cell_vectors_in_the_plane_percent": [0.0, 0.0], "principal_strains_in_the_plane_percent": [0.0, 0.0], "strain_along_the_growth_percent": -0.12, "mean_bonds_A": {"Sc–O": 2.104}, "mean_B_O_B_angles_degrees": {"in the plane": 149.3, "across the plane": 147.5}, "electronic_permittivity_r2scan": 4.64, "share_of_exact_exchange": 0.216, "orbitals_of_the_edges_r2scan": {"valence": {"O 2p": 0.96, "La 5p": 0.011, "La 5d": 0.019, "La 4f": 0.006}, "conduction": {"O 2p": 0.022, "Sc 3d": 0.63, "La 5d": 0.099, "La 4f": 0.249}}, "gap_eV": {"r²SCAN": 4.437, "HSE06": 5.776, "dielectric-dependent hybrid": 6.172, "that hybrid with spin–orbit coupling": 6.168}, "structure_before_relaxing_A": {"symbols": ["O", "O", "O", "O", "O", "O", "O", "O", "O", "O", "O", "O", "Sc", "Sc", "Sc", "Sc", "La", "La", "La", "La"], "cell": [[5.733, 0.0, 0.0], [0.0, 5.733, 0.0], [0.0, 0.0, 8.107]], "positions": [[1.289925, 1.576575, -0.202692], [4.156425, 1.289925, 0.202692], [1.576575, 4.443075, -0.202692], [4.443075, 4.156425, 0.202692], [0.286626, 0.0, 2.02675], [2.579874, 2.8665, 2.02675], [1.289925, 1.576575, 4.256192], [4.156425, 1.289925, 3.850808], [1.576575, 4.443075, 4.256192], [4.443075, 4.156425, 3.850808], [-0.286626, 0.0, 6.08025], [3.153126, 2.8665, 6.08025], [0.0, 0.0, 0.0], [2.8665, 2.8665, 0.0], [0.0, 0.0, 4.0535], [2.8665, 2.8665, 4.0535], [2.8665, 0.0, 2.02675], [0.0, 2.8665, 2.02675], [2.8665, 0.0, 6.08025], [0.0, 2.8665, 6.08025]]}, "structure_after_relaxing_A": {"symbols": ["O", "O", "O", "O", "O", "O", "O", "O", "O", "O", "O", "O", "Sc", "Sc", "Sc", "Sc", "La", "La", "La", "La"], "cell": [[5.733, 0.0, 0.0], [0.0, 5.733, 0.0], [0.0, 0.0, 8.097501]], "positions": [[1.182107, 1.69116, 7.6738], [4.048607, 1.17534, 0.423701], [1.684393, 4.55766, 7.6738], [4.550893, 4.04184, 0.423701], [0.56364, 0.175148, 2.024375], [2.30286, 3.041648, 2.024375], [1.182107, 1.69116, 4.472452], [4.048607, 1.17534, 3.625049], [1.684393, 4.55766, 4.472452], [4.550893, 4.04184, 3.625049], [5.16936, -0.175148, 6.073126], [3.43014, 2.691352, 6.073126], [0.0, 0.0, -0.0], [2.8665, 2.8665, -0.0], [0.0, 0.0, 4.048751], [2.8665, 2.8665, 4.048751], [2.921745, -0.229547, 2.024375], [-0.055245, 2.636953, 2.024375], [2.811255, 0.229547, 6.073126], [0.055245, 3.096047, 6.073126]]}}], "superlattice": {"thicknesses_A": {"LaInO₃": 23.2, "LaScO₃": 26.3}, "atoms_held": [1, 3, 6, 8, 11, 14, 17, 20, 23, 26, 29, 31, 34, 36, 39, 42, 45, 48, 51, 53, 56, 59, 63, 66, 70, 73, 76, 79, 82, 85, 89, 92, 95, 98, 102, 105, 108, 111, 115, 118], "structure_before_relaxing_A": {"symbols": ["O", "O", "O", "O", "O", "O", "O", "O", "O", "O", "O", "O", "O", "O", "O", "O", "O", "O", "O", "O", "O", "O", "O", "O", "O", "O", "O", "O", "O", "O", "O", "O", "O", "In", "In", "In", "In", "In", "In", "In", "In", "In", "In", "In", "La", "La", "La", "La", "La", "La", "La", "La", "La", "La", "La", "O", "O", "O", "O", "O", "O", "O", "O", "O", "O", "O", "O", "O", "O", "O", "O", "O", "O", "O", "O", "O", "O", "O", "O", "O", "O", "O", "O", "O", "O", "O", "O", "O", "O", "O", "O", "O", "O", "O", "Sc", "Sc", "Sc", "Sc", "Sc", "Sc", "Sc", "Sc", "Sc", "Sc", "Sc", "Sc", "Sc", "La", "La", "La", "La", "La", "La", "La", "La", "La", "La", "La", "La", "La"], "cell": [[5.733, 0.0, 0.0], [0.0, 5.733, 0.0], [0.0, 0.0, 49.485664]], "positions": [[1.143131, 1.720046, 48.972554], [1.143131, 1.720046, 7.911903], [1.143131, 1.720046, 16.336916], [4.009631, 1.146454, 8.938123], [4.009631, 1.146454, 17.363136], [1.723369, 4.586546, 48.972554], [1.723369, 4.586546, 7.911903], [1.723369, 4.586546, 16.336916], [4.589869, 4.012954, 8.938123], [4.589869, 4.012954, 17.363136], [0.626229, 0.220762, 2.106253], [0.626229, 0.220762, 10.531266], [0.626229, 0.220762, 18.956279], [2.240271, 3.087262, 2.106253], [2.240271, 3.087262, 10.531266], [2.240271, 3.087262, 18.956279], [1.143131, 1.720046, 4.725616], [1.143131, 1.720046, 13.150629], [1.143131, 1.720046, 21.575642], [4.009631, 1.146454, 3.699396], [4.009631, 1.146454, 12.124409], [4.009631, 1.146454, 20.549422], [1.723369, 4.586546, 4.725616], [1.723369, 4.586546, 13.150629], [1.723369, 4.586546, 21.575642], [4.589869, 4.012954, 3.699396], [4.589869, 4.012954, 12.124409], [4.589869, 4.012954, 20.549422], [5.106771, 5.512238, 6.318759], [5.106771, 5.512238, 14.743772], [3.492729, 2.645738, 6.318759], [3.492729, 2.645738, 14.743772], [3.492729, 2.645738, 23.168785], [-0.0, -0.0, 0.0], [-0.0, -0.0, 8.425013], [-0.0, -0.0, 16.850026], [2.8665, 2.8665, 8.425013], [2.8665, 2.8665, 16.850026], [-0.0, -0.0, 4.212506], [-0.0, -0.0, 12.637519], [-0.0, -0.0, 21.062532], [2.8665, 2.8665, 4.212506], [2.8665, 2.8665, 12.637519], [2.8665, 2.8665, 21.062532], [2.945936, 5.470075, 2.106253], [2.945936, 5.470075, 10.531266], [2.945936, 5.470075, 18.956279], [5.653564, 2.603575, 2.106253], [5.653564, 2.603575, 10.531266], [5.653564, 2.603575, 18.956279], [2.787064, 0.262925, 6.318759], [2.787064, 0.262925, 14.743772], [0.079436, 3.129425, 6.318759], [0.079436, 3.129425, 14.743772], [0.079436, 3.129425, 23.168785], [1.182107, 1.69116, 24.76946], [1.182107, 1.69116, 32.866961], [1.182107, 1.69116, 40.964462], [4.048607, 1.17534, 25.616862], [4.048607, 1.17534, 33.714363], [4.048607, 1.17534, 41.811864], [4.048607, 1.17534, 0.423701], [1.684393, 4.55766, 24.76946], [1.684393, 4.55766, 32.866961], [1.684393, 4.55766, 40.964462], [4.550893, 4.04184, 25.616862], [4.550893, 4.04184, 33.714363], [4.550893, 4.04184, 41.811864], [4.550893, 4.04184, 0.423701], [0.56364, 0.175148, 27.217536], [0.56364, 0.175148, 35.315037], [0.56364, 0.175148, 43.412538], [2.30286, 3.041648, 27.217536], [2.30286, 3.041648, 35.315037], [2.30286, 3.041648, 43.412538], [1.182107, 1.69116, 29.665613], [1.182107, 1.69116, 37.763114], [1.182107, 1.69116, 45.860615], [4.048607, 1.17534, 28.81821], [4.048607, 1.17534, 36.915711], [4.048607, 1.17534, 45.013212], [1.684393, 4.55766, 29.665613], [1.684393, 4.55766, 37.763114], [1.684393, 4.55766, 45.860615], [4.550893, 4.04184, 28.81821], [4.550893, 4.04184, 36.915711], [4.550893, 4.04184, 45.013212], [5.16936, 5.557852, 23.168786], [5.16936, 5.557852, 31.266287], [5.16936, 5.557852, 39.363788], [5.16936, 5.557852, 47.461289], [3.43014, 2.691352, 31.266287], [3.43014, 2.691352, 39.363788], [3.43014, 2.691352, 47.461289], [-0.0, -0.0, 25.193161], [-0.0, -0.0, 33.290662], [-0.0, -0.0, 41.388163], [2.8665, 2.8665, 25.193161], [2.8665, 2.8665, 33.290662], [2.8665, 2.8665, 41.388163], [2.8665, 2.8665, -0.0], [-0.0, -0.0, 29.241912], [-0.0, -0.0, 37.339413], [-0.0, -0.0, 45.436914], [2.8665, 2.8665, 29.241912], [2.8665, 2.8665, 37.339413], [2.8665, 2.8665, 45.436914], [2.921745, 5.503453, 27.217536], [2.921745, 5.503453, 35.315037], [2.921745, 5.503453, 43.412538], [5.677755, 2.636953, 27.217536], [5.677755, 2.636953, 35.315037], [5.677755, 2.636953, 43.412538], [2.811255, 0.229547, 23.168786], [2.811255, 0.229547, 31.266287], [2.811255, 0.229547, 39.363788], [2.811255, 0.229547, 47.461289], [0.055245, 3.096047, 31.266287], [0.055245, 3.096047, 39.363788], [0.055245, 3.096047, 47.461289]]}, "structure_after_relaxing_A": {"symbols": ["O", "O", "O", "O", "O", "O", "O", "O", "O", "O", "O", "O", "O", "O", "O", "O", "O", "O", "O", "O", "O", "O", "O", "O", "O", "O", "O", "O", "O", "O", "O", "O", "O", "In", "In", "In", "In", "In", "In", "In", "In", "In", "In", "In", "La", "La", "La", "La", "La", "La", "La", "La", "La", "La", "La", "O", "O", "O", "O", "O", "O", "O", "O", "O", "O", "O", "O", "O", "O", "O", "O", "O", "O", "O", "O", "O", "O", "O", "O", "O", "O", "O", "O", "O", "O", "O", "O", "O", "O", "O", "O", "O", "O", "O", "Sc", "Sc", "Sc", "Sc", "Sc", "Sc", "Sc", "Sc", "Sc", "Sc", "Sc", "Sc", "Sc", "La", "La", "La", "La", "La", "La", "La", "La", "La", "La", "La", "La", "La"], "cell": [[5.733, 0.0, 0.0], [0.0, 5.733, 0.0], [0.0, 0.0, 49.485664]], "positions": [[1.183946, 1.726733, 49.071674], [1.143131, 1.720046, 7.911903], [1.143409, 1.718804, 16.335533], [4.009631, 1.146454, 8.938123], [4.009595, 1.14527, 17.365445], [1.732747, 4.549156, 49.056444], [1.723369, 4.586546, 7.911903], [1.723262, 4.585281, 16.335747], [4.589869, 4.012954, 8.938123], [4.59006, 4.011856, 17.36557], [0.620246, 0.210504, 2.128254], [0.626229, 0.220762, 10.531266], [0.627336, 0.219419, 18.955463], [2.262966, 3.072769, 2.082536], [2.240271, 3.087262, 10.531266], [2.239817, 3.085719, 18.955642], [1.141387, 1.723444, 4.723382], [1.143131, 1.720046, 13.150629], [1.142693, 1.717362, 21.576907], [4.007929, 1.148236, 3.69798], [4.009631, 1.146454, 12.124409], [4.007895, 1.139458, 20.555229], [1.721575, 4.586554, 4.7239], [1.723369, 4.586546, 13.150629], [1.725443, 4.584478, 21.575724], [4.58633, 4.016334, 3.686553], [4.589869, 4.012954, 12.124409], [4.593149, 4.005417, 20.556257], [5.104135, 5.511438, 6.320242], [5.106771, 5.512238, 14.743772], [3.492502, 2.64598, 6.315897], [3.492729, 2.645738, 14.743772], [3.460098, 2.672065, 23.169771], [0.006333, -0.006955, 0.045148], [0.0, 0.0, 8.425013], [7.9e-05, -0.000912, 16.849961], [2.8665, 2.8665, 8.425013], [2.866561, 2.865541, 16.850019], [-0.006165, 0.001448, 4.220561], [0.0, 0.0, 12.637519], [0.004128, -0.004948, 21.061012], [2.865465, 2.868586, 4.203653], [2.8665, 2.8665, 12.637519], [2.862917, 2.861473, 21.060996], [2.945015, 5.475843, 2.10166], [2.945936, 5.470075, 10.531266], [2.946803, 5.467382, 18.958511], [5.66409, 2.609402, 2.097516], [5.653564, 2.603575, 10.531266], [5.652833, 2.600859, 18.958442], [2.784043, 0.264999, 6.316305], [2.787064, 0.262925, 14.743772], [0.078965, 3.128471, 6.318739], [0.079436, 3.129425, 14.743772], [0.067879, 3.113506, 23.171015], [1.1832, 1.695249, 24.768984], [1.182107, 1.69116, 32.866961], [1.182804, 1.691102, 40.964416], [4.051622, 1.182947, 25.624677], [4.048607, 1.17534, 33.714363], [4.049326, 1.175277, 41.811538], [4.003184, 1.176239, 0.504476], [1.685037, 4.562067, 24.769347], [1.684393, 4.55766, 32.866961], [1.684682, 4.556941, 40.965982], [4.549743, 4.04901, 25.623655], [4.550893, 4.04184, 33.714363], [4.551281, 4.042334, 41.812515], [4.550349, 3.998161, 0.493035], [0.562324, 0.177565, 27.215643], [0.56364, 0.175148, 35.315037], [0.565671, 0.176234, 43.412578], [2.30481, 3.043959, 27.215285], [2.30286, 3.041648, 35.315037], [2.304972, 3.040143, 43.417323], [1.181697, 1.693197, 29.663791], [1.182107, 1.69116, 37.763114], [1.18538, 1.689757, 45.869145], [4.048071, 1.176758, 28.820348], [4.048607, 1.17534, 36.915711], [4.053015, 1.179989, 45.010035], [1.684936, 4.5597, 29.663492], [1.684393, 4.55766, 37.763114], [1.686617, 4.557015, 45.860069], [4.551476, 4.043284, 28.820452], [4.550893, 4.04184, 36.915711], [4.550292, 4.043507, 45.011283], [5.140878, 5.538936, 23.169879], [5.169934, 5.558494, 31.266194], [5.16936, 5.557852, 39.363788], [5.150823, 5.543728, 47.443552], [3.429585, 2.691959, 31.266137], [3.43014, 2.691352, 39.363788], [3.439589, 2.679349, 47.483489], [-0.005312, 0.006274, 25.191969], [0.0, 0.0, 33.290662], [0.00055, 0.000536, 41.388018], [2.871871, 2.872912, 25.191881], [2.8665, 2.8665, 33.290662], [2.866901, 2.866008, 41.390057], [2.862869, 2.859822, 0.042024], [-0.000363, 0.001545, 29.241346], [0.0, 0.0, 37.339413], [0.000949, 0.000923, 45.433604], [2.866846, 2.868099, 29.241341], [2.8665, 2.8665, 37.339413], [2.87167, 2.866759, 45.445601], [2.920131, 5.507062, 27.218825], [2.921745, 5.503453, 35.315037], [2.923505, 5.502467, 43.413504], [5.678871, 2.640409, 27.218699], [5.677755, 2.636953, 35.315037], [5.678965, 2.638543, 43.41323], [2.798343, 0.247286, 23.170887], [2.811744, 0.230074, 31.266021], [2.811255, 0.229547, 39.363788], [2.805698, 0.234275, 47.460927], [0.054798, 3.096523, 31.265994], [0.055245, 3.096047, 39.363788], [0.059723, 3.101138, 47.46711]]}}, "run_times": ["r²SCAN relaxation of a strained layer in the DFT code, 4 runs (20 atoms): 45 to 79 s each on 16 vCPUs (Intel Xeon).", "r²SCAN bands and permittivity of a strained layer in the DFT code, 2 runs (20 atoms): 61 to 170 s each on 16 vCPUs (AMD EPYC).", "r²SCAN, HSE06, dielectric-dependent hybrid and spin–orbit levels of a strained layer in the DFT code, 2 runs (20 atoms): 133 to 166 s each on 16 vCPUs (AMD EPYC).", "r²SCAN relaxation of the superlattice (120 atoms): 361 s on 16 vCPUs (AMD EPYC)."]}